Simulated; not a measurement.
{"formula": "CaRhB4", "space_group": "Cmmm", "property": "optical response and colour of a metal", "method": {"name": "r²SCAN", "program": "dft", "known_error": "In our tests on 21 metals, its reflectance near 633 nm missed the measured one by 4 percentage points in the median, but by 19 to 28 in copper, TiN and AuAl₂, and in an earlier test by 38 in VN."}, "notes": ["The spectrum is that of independent particles, without local fields or spin–orbit coupling. The free electrons' damping isn't calculated, but taken as 0.1 eV. The transitions between bands are smeared by 0.1 eV, and their lifetimes, which would smooth peaks and dips, are left out.", "A reflectance is a flat surface's at normal incidence, and the colour is that of its mirror reflection in daylight. They and ε are means over polarisations. The film is free-standing and has that mean ε, and the sunlight is AM1.5G. The sphere is far smaller than the wavelength, and a value for a range is a mean over photon energy. The dip is the lowest clear local minimum from 390 to 750 nm, and its place is only rough.", "The lowest plasmon is taken as the first energy at which ε₁ rises through zero with an ε₂ under 2, or under 5 if that zero is sharp. The strongest peak of energy loss can lie far higher. Over 8 eV ε₁ often grazes zero, so the plasmon can be many eV wide, and another zero could have counted. Its energy hasn't been tested against measurement."], "values": {"unscreened_plasma_energy_of_free_electrons_eV": 2.89, "least_unscreened_plasma_energy_over_polarisations_eV": 2.68, "polarisation_of_plasmon_and_onset": "along a", "lowest_plasmon_eV": 19.64, "interband_onset_eV": null, "reflectance_percent": {"450 nm": 42, "550 nm": 43, "633 nm": 43, "650 nm": 43}, "permittivity_at_633_nm": {"ε1": 9.6, "ε2": 14}, "dip_in_reflectance": {"wavelength_nm": 420, "reflectance_percent": 41}, "interband_ε2": {"0.5 eV": 11, "0.75 eV": 6.5, "1 eV": 6.7, "1.25 eV": 12, "1.5 eV": 17, "2 eV": 14, "3 eV": 14, "5 eV": 6.7}, "colour_CIELAB": {"L*": 72, "a*": -1, "b*": 2, "C*": 2}, "sunlight_absorbed_by_an_opaque_piece_percent": 57, "daylight_through_a_10_nm_film_percent": 29, "width_of_hyperbolic_range_eV": 0.0, "absorption_of_a_small_sphere_in_water_um2_per_um3": {"400 to 700 nm": 11, "700 to 1350 nm": 4.1}, "mean_interband_ε2_from_800_to_2500_nm": 10}, "structure": {"cell": {"a": 7.361, "b": 9.39, "c": 3.515}, "sites": [["Ca", "4i", 0, 0.1996, 0], ["Rh", "4g", 0.3147, 0, 0], ["B", "4h", 0.1259, 0, 0.5], ["B", "4j", 0, 0.4093, 0.5], ["B", "8q", 0.2199, 0.3418, 0.5]], "relaxed_in": "r²SCAN", "starting_structure": "a calculated one from the Alexandria database"}, "ground_state": {"method": "r²SCAN", "program": "dft", "energy_above_hull_meV_per_atom": 101, "magnetic_order": "none"}, "notes_on_the_results": {"notes": ["The free electrons' plasma energy is 2.89 eV (3.2 along a, 2.7 along b and 2.8 along c). The plasmon is given for light polarised along a, where the crystal conducts best. That polarisation's ε₁ first rises through zero at 0.76 eV, but with an ε₂ of 13 that is too damped to count as a plasmon. The lowest zero that is sharp, or has little loss, is the plasmon at 19.64 eV.", "Up to 8 eV, the mean ε₂ of the transitions between bands has local peaks of 17 at 1.6 eV and 16 at 3.4 eV. For light polarised along a, the ε₂ of the transitions between bands is already over 1 at 0.3 eV, the lowest energy that is looked at, so no onset is given. A clear window, in which it stays under 1 just above the plasmon, is looked for only where the plasmon lies under 5 eV.", "At 633 nm, by axis, ε is 2.6 + 13i along a, 11 + 8.1i along b and 15 + 20i along c. Depending on the polarisation, it reflects 44% along a, 36% along b and 49% along c, a contrast of 13 points.", "The absorption of a small sphere of it in water has no strong, clear peak between 0.5 and 5 eV, but rises to 52 μm² per μm³ by 5 eV. The sphere's plasmon needs ε₁ near −3.5 and a small ε₂.", "From 3.39 eV to 6.10 eV, ε₁ is negative for one polarisation and positive for another, and that is the widest of several such stretches. But to count as hyperbolic it has to be larger in size than ε₂ in both, and no such range is 0.05 eV wide. Within that stretch it comes nearest at 4.70 eV, where ε is 2.8 + 6.4i along a, 0.84 + 6.5i along b and −2.8 + 6.3i along c."]}, "run_times": {"this_property": ["r²SCAN single point with independent-particle optics (12 atoms, 528 k-points, 264-point k-mesh for the optics, 103 bands, k·p interpolation between the k-points): 80 s on 4 vCPUs (Intel Xeon)."]}}